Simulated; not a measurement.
{"formula": "TiTaCo2", "space_group": "P4/mmm", "property": "magnetic ground state among collinear orders", "method": {"name": "r²SCAN", "program": "dft", "known_error": "On metals of V to Ni other than oxides and halides in our tests, it told rightly whether a magnet has a net moment or is an antiferromagnet in 82 of 96, made strong magnets' net moments 14% too large on average, and gave moments to 13 of 22 that have no magnetic order. Its competing phases and elements may have used any of our builds. Put on one zero, their energies agreed within 0.13 meV per atom in nine of ten, but about one magnetic run in fifty ended in another state."}, "notes": ["The moments are spins alone, and a site's is that within a sphere whose radius is about 0.4 of its atom's shortest bond.", "The values with spin–orbit coupling rest on a further run, with no atom moved and the spins started along c. All the others leave it out.", "The polarisation is averaged over about 0.1 eV.", "Moments that are too large can reverse the polarisation's sign, as they do in iron.", "r²SCAN puts the magnetic metals Cr, Fe and Co too low in energy beside many of their compounds, so one that has been made can seem unstable, most of all where that element is among its competing phases.", "In our tests r²SCAN made most magnetic metals' net moments too large, a few by over half. A weak moment can be several times too large, and even a large one may not be real."], "caution": "Some of these results are doubtful; see the notes after them.", "structure": {"cell": {"a": 3.026, "c": 6.075}, "sites": [["Ti", "1a", 0, 0, 0], ["Ta", "1b", 0, 0, 0.5], ["Co", "2h", 0.5, 0.5, 0.2418]], "relaxed_in": "r²SCAN", "starting_structure": "a calculated one from the Alexandria database"}, "values": {"magnetic_order": "ferromagnetic", "kind_of_order_is_decided_in_this_method": true, "net_moment_μB_per_formula_unit": 2.83, "magnetisation_T": 0.59, "site_moments_μB": {"Ti": -0.17, "Ta": 0.16, "Co": 1.54}, "spin_polarisation_at_fermi_level_percent": 74, "with_spin_orbit": {"sizes_of_spin_moments_μB": {"Ti": 0.16, "Ta": 0.16, "Co": 1.54}, "net_spin_moment_μB_per_formula_unit": 2.83}, "without_it_on_the_same_k_points": {"sizes_of_spin_moments_μB": {"Ti": 0.16, "Ta": 0.16, "Co": 1.54}, "net_spin_moment_μB_per_formula_unit": 2.84}, "list_of_orders": [{"order": "parallel spins", "energy_meV_per_magnetic_atom": 0}, {"order": "spins opposed in all of the Co–Co pairs at 2.94 Å, none at 3.03 Å and none at 3.13 Å", "energy_meV_per_magnetic_atom": 21}, {"order": "spins opposed in none of the Co–Co pairs at 2.94 Å, 1/4 at 3.03 Å and none at 3.13 Å", "energy_meV_per_magnetic_atom": 32}, {"order": "spins opposed in none of the Co–Co pairs at 2.94 Å, half at 3.03 Å and all at 3.13 Å", "energy_meV_per_magnetic_atom": 55}]}, "ground_state": {"method": "r²SCAN", "program": "dft", "energy_above_hull_meV_per_atom": 9}, "notes_on_the_results": {"notes": ["By their coarse meshes of k-points, the list's energies can be several meV off.", "This is the lowest state found from 19 collinear starts. The list's distances and energies, per Co, are from rougher runs with fewer k-points, on the structure relaxed from parallel spins. With the two compared states relaxed and with the full k-points, the best other state lies 16.4 meV per Co higher. The best other state turns over less often than the simplest orders do, as with two layers up and two down, or unevenly, as with one spin in four. Against parallel spins, the lowest of the simplest lies at +77 meV per Co with the full k-points. The list leaves out further states, from +55 up."]}}